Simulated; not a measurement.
{"formula": "Mg2PdO4", "space_group": "Imma", "property": "dielectric response", "method": {"name": "r²SCAN perturbation theory, at 0 K", "program": "dft", "known_error": "In our tests against measurements, in r²SCAN, electronic permittivities under 5, in transition metals' compounds, were typically 10% off (4 crystals), and static ones under 20 were 4% off (85, mostly measured at room temperature)."}, "notes": ["In our tests on crystals that have gaps under 1.5 eV and no Pb or Bi, the electronic permittivity was up to 40% off.", "The indices and the reflectance, at normal incidence, hold well below the gap and above the vibrations, and the polarisability is by Clausius and Mossotti's relation. A single permittivity is a mean over directions, and the single index and the reflectance follow from the mean electronic permittivity. The principal indices are listed lowest first, and the birefringence is their spread.", "Tensors have x along a and y in the plane of a and b, and a Born tensor is that of the atom at its site's listed position, with a row for each direction of the field. An element's sites are numbered in the structure's order.", "The listed frequencies are harmonic, at Γ and transverse, with each degenerate set given once. Stability away from Γ wasn't calculated."], "caution": "Some of these results are doubtful; see the notes after them.", "structure": {"cell": {"a": 5.928, "b": 6.043, "c": 8.519}, "sites": [["Mg", "4c", 0.25, 0.25, 0.25], ["Mg", "4e", 0, 0.25, 0.6425], ["Pd", "4a", 0, 0, 0], ["O", "8h", 0, 0.0194, 0.2355], ["O", "8i", 0.2265, 0.25, 0.0029]], "relaxed_in": "r²SCAN", "starting_structure": "a calculated one, made by putting other elements into a structure from the Materials Project or the Crystallography Open Database and relaxing it with the learned potential PET-OMat"}, "values": {"static_permittivity": 8.97, "electronic_permittivity": 4.92, "ionic_permittivity": 4.06, "refractive_index": 2.22, "principal_refractive_indices": [1.961, 2.185, 2.476], "birefringence": 0.515, "reflectance_below_the_gap": 0.143, "electronic_polarisability_Å3_per_formula_unit": 10.3, "static_permittivity_tensor": [[8.24, 0, 0], [0, 10.2, 0], [0, 0, 8.51]], "electronic_permittivity_tensor": [[3.85, 0, 0], [0, 6.13, 0], [0, 0, 4.77]], "born_charges_e": [{"site": "Mg1", "mean": 1.91, "tensor": [[1.97, 0, 0.84], [0, 1.91, 0], [1.4, 0, 1.84]]}, {"site": "Mg2", "mean": 2.23, "tensor": [[2.65, 0, 0], [0, 1.66, 0], [0, 0, 2.38]]}, {"site": "Pd", "mean": 2.73, "tensor": [[1.34, 0, 0], [0, 4.51, 0.16], [0, 0.2, 2.36]]}, {"site": "O1", "mean": -1.69, "tensor": [[-1.24, 0, 0], [0, -1.34, -0.14], [0, 0.13, -2.49]]}, {"site": "O2", "mean": -1.74, "tensor": [[-1.73, 0, 0.15], [0, -2.7, 0], [-0.06, 0, -0.8]]}], "infrared_active_frequencies_cm-1": [175, 202, 230, 234, 250, 310, 345, 383, 413, 445, 453, 469, 475, 502, 518, 535, 596, 599, 634, 649], "permittivity_that_each_adds": [0.01, 0.0, 0.13, 0.53, 0.11, 0.1, 0.35, 0.03, 0.09, 0.11, 0.45, 0.08, 0.25, 0.07, 0.9, 0.28, 0.03, 0.22, 0.15, 0.17], "other_optical_frequencies_cm-1": [199, 259, 260, 271, 313, 316, 346, 400, 466, 474, 489, 495, 499, 526, 543, 543, 586, 635, 652], "highest_polar_longitudinal_frequency_cm-1": 717}, "ground_state": {"method": "r²SCAN", "program": "dft", "energy_above_hull_meV_per_atom": 17, "magnetic_order": "none"}, "notes_on_the_results": {"notes": ["The k-mesh may be coarse for the vibrations. It wasn't refined further, since a small error in their forces would change the static permittivity by under 4%.", "The least direct gap is only 1.21 eV in r²SCAN, whose gaps are usually too narrow, so the electronic permittivity and the figures that grow with it may be too large. In our tests r²SCAN's ε∞ was 7% above measurement in GaAs, but 29% in Cu₂O, whose band edge has d states.", "Of the 4.06 that the ions add to the mean permittivity, 0.90 comes from the vibration at 518 cm⁻¹ (kinetic energy 68% O and 26% Pd), 0.53 from that at 234 cm⁻¹ (81% Mg and 17% O) and 0.45 from that at 453 cm⁻¹ (87% Mg). The lowest vibration that adds 0.1 or more is at 230 cm⁻¹ (48% Mg, 30% Pd and 22% O), and adds 0.13. The polar vibrations' mean frequency, weighted by what each adds and taken over inverse squares, is 374 cm⁻¹.", "The lowest optical vibration's kinetic energy is 71% Pd and 23% O, and the highest one's 96% O.", "The structure's symmetry forbids piezoelectricity.", "The remaining notes are on the crystal's structure and ground state.", "The crystal lies 17 meV per atom above another structure of this formula, one built by analogy with a form of Ni₂PdO₄, in space group Cmmm.", "In our tests on compounds of Rh, Ir, Pd, Pt or Au with oxygen or a halogen, so narrow a gap in r²SCAN was typically 45 to 65% narrower than HSE06's, which may itself be too wide."]}, "run_times": {"this_property": ["r²SCAN DFPT Γ-point phonons, permittivity and Born charges with their ground state (14 atoms, 144 k-points, further k-points of its own for the field's response): 6 s on one H100 GPU."]}}